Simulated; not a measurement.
{"formula": "La2YMgFe", "space_group": "P4/mmm", "property": "plasma frequency and Fermi velocity", "method": {"name": "r²SCAN", "program": "The DFT code and BoltzTraP2 26.3.1", "known_error": "In our tests on 28 metals, its plasma frequencies missed the measured ones by 13% in the median and were mostly too high, most of all in the magnets Fe and FeSn, at 1.7 and 2.6 times the measured."}, "notes": ["BoltzTraP2 interpolated the bands from 3078 irreducible k-points. The sums over the Fermi surface are at 300 K, without spin–orbit coupling. The plasma frequency is Drude's, unscreened. All electrons are taken to have one mean free path λ, which isn't calculated. Correlations that make electrons heavier are left out.", "These are the figures of the magnetic order that is given, and can change much with that order.", "The remaining notes are on the crystal's structure and ground state.", "r²SCAN puts the magnetic metals Cr, Fe and Co too low in energy beside many of their compounds, so one that has been made can seem unstable, most of all where that element is among its competing phases."], "caution": "The crystal's structure or ground state is in some doubt; see the notes after the results.", "structure": {"cell": {"a": 5.171, "c": 5.542}, "sites": [["La", "2e", 0, 0.5, 0.5], ["Y", "1a", 0, 0, 0], ["Mg", "1c", 0.5, 0.5, 0], ["Fe", "1b", 0, 0, 0.5]], "relaxed_in": "r²SCAN", "starting_structure": "a calculated one from the Alexandria database"}, "values": {"plasma_frequency_eV": 3.75, "rms_fermi_velocity_1e5_m_per_s": 3.73, "resistivity_times_mean_free_path_1e-16_ohm_m2": 14.5, "lowest_plasma_frequency_eV": 3.29, "highest_plasma_frequency_eV": 3.96, "resistivity_times_mean_free_path_along_best_axis_1e-16_ohm_m2": 13.3, "resistivity_times_mean_free_path_along_worst_axis_1e-16_ohm_m2": 17.5}, "ground_state": {"method": "r²SCAN", "program": "dft", "energy_above_hull_meV_per_atom": 195, "magnetic_order": "antiferromagnetic", "kind_of_order_is_decided_in_this_method": false}, "notes_on_the_results": {"notes": ["The plasma frequency is 3.96 eV in the ab plane and 3.29 along c, with a root mean square of 3.75. On their own k-mesh, these sums have 1.14 states per eV and atom at the Fermi level.", "The resistivity times λ is 13.3 × 10⁻¹⁶ Ω m² in the ab plane and 17.5 along c, with a harmonic mean of 14.5.", "The remaining notes are on the crystal's structure and ground state.", "The magnetic order is undecided, since the lowest states are too close to rank with confidence. DFT often gives a metal weak moments that the real one lacks, so this one's may not be real."]}, "run_times": {"this_property": ["r²SCAN single point with band energies, 15 runs (10 atoms, 294 k-points, spin-polarised): from 23 s (bands at 40 k-points) to 70 s (bands at 588 k-points) on 16 vCPUs, summing to 11 min.", "BoltzTraP2, band interpolation and Boltzmann transport, 6 runs (10 atoms, 20 bands): from 4 s (40 irreducible k-points) to 84 s (3,078 irreducible k-points) on 4 vCPUs (AMD EPYC), summing to 2.0 min.", "Together these used 3.0 vCPU-hours."]}}